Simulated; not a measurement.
{"formula": "Y4BiS2", "space_group": "Cmcm", "property": "plasma frequency and Fermi velocity", "method": {"name": "r²SCAN+rVV10", "program": "The DFT code and BoltzTraP2 26.3.1", "known_error": "In our tests on 28 metals, its plasma frequencies missed the measured ones by 13% in the median and were mostly too high, most of all in the magnets Fe and FeSn, at 1.7 and 2.6 times the measured."}, "notes": ["BoltzTraP2 interpolated the bands from 124 irreducible k-points. The sums over the Fermi surface are at 300 K, without spin–orbit coupling. The plasma frequency is Drude's, unscreened. All electrons are taken to have one mean free path λ, which isn't calculated. Correlations that make electrons heavier are left out."], "values": {"plasma_frequency_eV": 2.16, "rms_fermi_velocity_1e5_m_per_s": 3.84, "resistivity_times_mean_free_path_1e-16_ohm_m2": 42.3, "lowest_plasma_frequency_eV": 1.75, "highest_plasma_frequency_eV": 2.59, "resistivity_times_mean_free_path_along_best_axis_1e-16_ohm_m2": 32.7, "resistivity_times_mean_free_path_along_worst_axis_1e-16_ohm_m2": 59.6}, "structure": {"cell": {"a": 4.073, "b": 12.892, "c": 13.323}, "sites": [["Y", "4a", 0, 0, 0], ["Y", "4c", 0, 0.4305, 0.25], ["Y", "8f", 0, 0.263, 0.6136], ["Bi", "4c", 0, 0.1108, 0.25], ["S", "8f", 0, 0.3682, 0.059]], "relaxed_in": "r²SCAN+rVV10", "starting_structure": "a calculated one from the Alexandria database"}, "ground_state": {"method": "r²SCAN+rVV10", "program": "dft", "energy_above_hull_meV_per_atom": 4, "magnetic_order": "none"}, "notes_on_the_results": {"notes": ["The plasma frequency is 2.59 eV along a, 2.07 along b and 1.75 along c, with a root mean square of 2.16. On their own k-mesh, these sums have 0.30 states per eV and atom at the Fermi level.", "The resistivity times λ is 32.7 × 10⁻¹⁶ Ω m² along a, 42.5 along b and 59.6 along c, with a harmonic mean of 42.3."]}, "run_times": {"this_property": ["r²SCAN+rVV10 single point with band energies, 3 runs (14 atoms, 180 k-points): from 11 s (bands at 54 k-points) to 24 s (bands at 320 k-points) on 16 vCPUs (AMD EPYC), summing to 56 s.", "BoltzTraP2, band interpolation and Boltzmann transport, 2 runs (14 atoms, 6 bands): 2 s (54 irreducible k-points) and 4 s (124 irreducible k-points) on 4 vCPUs (AMD EPYC).", "Together these used 15 vCPU-minutes."]}}